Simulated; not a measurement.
{"formula": "C5H9NO2", "space_group": "P2_12_12_1", "property": "electric field gradients and quadrupole couplings", "method": {"name": "r²SCAN+rVV10", "program": "dft", "known_error": "In our tests on 74 crystals, 83 quadrupole couplings of various elements lay typically 10% from the measured ones, and within 25% four times in five, though small ones can be far off."}, "notes": ["The gradients are for atoms at rest. Vzz is the tensor's principal value of largest size. A coupling is the size of eQVzz/h, for the isotope's tabulated quadrupole moment Q (Stone, IAEA, INDC(NDS)-0833, 2021). A site's number counts its element's sites in the structure's order.", "Our tests had no ²H, and no ¹⁴N in a molecule. Where water or a CH₃, NH₃ or NH₄ group turns, a measured coupling is an average, and can be far smaller.", "The remaining notes are on the crystal's structure and ground state.", "In a crystal of molecules, the gap in r²SCAN+rVV10 was typically 35 to 45% narrower than by G₀W₀ in our tests."], "caution": "Some of these results are doubtful; see the notes after them.", "structure": {"cell": {"a": 5.149, "b": 8.139, "c": 13.188}, "sites": [["C", "4a", 0.1031, 0.1103, 0.3896], ["C", "4a", 0.0953, 0.788, 0.7684], ["C", "4a", 0.1216, 0.6651, 0.8544], ["C", "4a", 0.1474, 0.1194, 0.2751], ["C", "4a", 0.2143, 0.9523, 0.4336], ["H", "4a", -0.0038, 0.1384, 0.0233], ["H", "4a", -0.0052, 0.1907, 0.2383], ["H", "4a", 0.0677, 0.3708, 0.717], ["H", "4a", 0.0629, 0.1295, 0.6112], ["H", "4a", 0.0036, 0.9223, 0.0096], ["H", "4a", 0.1029, 0.6125, 0.0902], ["H", "4a", 0.0658, 0.73, 0.6948], ["H", "4a", 0.1525, -0.0025, 0.2408], ["H", "4a", 0.225, 0.5539, 0.8306], ["O", "4a", 0.1079, 0.8212, 0.4104], ["O", "4a", 0.2251, 0.2533, 0.4314], ["N", "4a", 0.0775, 0.0348, 0.9928]], "relaxed_in": "r²SCAN+rVV10", "starting_structure": "a measured one from the Crystallography Open Database"}, "values": {"sites": {"C1": {"Vzz_1e21_V_per_m2": 3.86, "asymmetry": 0.2}, "C2": {"Vzz_1e21_V_per_m2": 0.74, "asymmetry": 0.85}, "C3": {"Vzz_1e21_V_per_m2": 4.3, "asymmetry": 0.1}, "C4": {"Vzz_1e21_V_per_m2": 1.12, "asymmetry": 0.9}, "C5": {"Vzz_1e21_V_per_m2": 3.92, "asymmetry": 0.38}, "H1": {"Vzz_1e21_V_per_m2": 2.95, "asymmetry": 0.16, "isotope": "2H", "quadrupole_coupling_size_MHz": 0.204, "highest_NQR_line_MHz": 0.161}, "H2": {"Vzz_1e21_V_per_m2": 2.68, "asymmetry": 0.0, "isotope": "2H", "quadrupole_coupling_size_MHz": 0.185, "highest_NQR_line_MHz": 0.139}, "H3": {"Vzz_1e21_V_per_m2": 2.76, "asymmetry": 0.02, "isotope": "2H", "quadrupole_coupling_size_MHz": 0.191, "highest_NQR_line_MHz": 0.144}, "H4": {"Vzz_1e21_V_per_m2": 2.7, "asymmetry": 0.07, "isotope": "2H", "quadrupole_coupling_size_MHz": 0.187, "highest_NQR_line_MHz": 0.143}, "H5": {"Vzz_1e21_V_per_m2": 3.25, "asymmetry": 0.14, "isotope": "2H", "quadrupole_coupling_size_MHz": 0.225, "highest_NQR_line_MHz": 0.177}, "H6": {"Vzz_1e21_V_per_m2": 2.66, "asymmetry": 0.04, "isotope": "2H", "quadrupole_coupling_size_MHz": 0.184, "highest_NQR_line_MHz": 0.14}, "H7": {"Vzz_1e21_V_per_m2": 2.78, "asymmetry": 0.02, "isotope": "2H", "quadrupole_coupling_size_MHz": 0.192, "highest_NQR_line_MHz": 0.145}, "H8": {"Vzz_1e21_V_per_m2": 2.81, "asymmetry": 0.0, "isotope": "2H", "quadrupole_coupling_size_MHz": 0.194, "highest_NQR_line_MHz": 0.146}, "H9": {"Vzz_1e21_V_per_m2": 2.65, "asymmetry": 0.08, "isotope": "2H", "quadrupole_coupling_size_MHz": 0.183, "highest_NQR_line_MHz": 0.141}, "O1": {"Vzz_1e21_V_per_m2": -13.7, "asymmetry": 0.46, "isotope": "17O", "quadrupole_coupling_size_MHz": 8.47, "highest_NQR_line_MHz": 2.45}, "O2": {"Vzz_1e21_V_per_m2": -18.3, "asymmetry": 0.99, "isotope": "17O", "quadrupole_coupling_size_MHz": 11.3, "highest_NQR_line_MHz": 3.0}, "N": {"Vzz_1e21_V_per_m2": -5.41, "asymmetry": 0.37, "Vzz_axis": "at 89° to the line to its nearest atom, an H", "isotope": "14N", "quadrupole_coupling_size_MHz": 2.67, "highest_NQR_line_MHz": 2.25}}}, "ground_state": {"method": "r²SCAN+rVV10", "program": "dft", "energy_above_hull_meV_per_atom": 142, "magnetic_order": "none"}, "notes_on_the_results": {"notes": ["By Löwdin's projections, N's p orbital along the axis of Vzz holds 1.61 electrons, and the two across it 1.31 each on average. These counts move charge from anions to cations, so they compare only between sites with like neighbours, and to about 0.03 electron. In our tests such counts followed large changes of a gradient, but not always those of about 10%.", "Where the asymmetry is near 1, Vzz's sign and axis say little.", "The remaining notes are on the crystal's structure and ground state.", "Its volume ends 8% smaller and its cell's a ends 6% shorter than in the measured structure from which it began. The calculation leaves out thermal and zero-point expansion."]}, "run_times": {"this_property": ["r²SCAN+rVV10 single point with electric field gradients (68 atoms, 105 k-points): 25 s on 16 vCPUs (Intel Xeon).", "r²SCAN+rVV10 single point (68 atoms, 105 k-points): 20 s on 16 vCPUs (AMD EPYC).", "Together these used 12 vCPU-minutes."]}}